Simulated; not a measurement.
{"formula": "Ba2Y(BO3)2Cl", "space_group": "P2_1/m", "property": "effective masses", "method": {"name": "r²SCAN without spin–orbit coupling or phonons, as the bare bands' conductivity masses, averaged over each edge's carriers at 300 K", "program": "The DFT code and BoltzTraP2 26.3.1", "known_error": "We have no test on bands as narrow as its holes', whose masses depend strongly on the functional, and whose real carriers often hop as small polarons, while in our tests the electrons' masses of 12 semiconductors were 8% off HSE06's."}, "notes": ["A carrier's mass is the harmonic mean over directions.", "The distance to the next band is the least at one k-point, among the states within 0.1 eV of the edge.", "Coordinates of k are in the reciprocal axes of the conventional cell.", "The remaining notes are on the crystal's structure and ground state.", "The gap in r²SCAN is typically 20 to 30% too narrow, by our tests."], "values": {"electron_mass_mₑ": 1.1, "electron_masses_by_direction_mₑ": {"along c": 0.77, "normal to the bc plane": 1.2, "along b": 1.4}, "electron_density_of_states_mass_mₑ": 1.3, "effective_density_of_conduction_states_at_300_K_per_cm3": 3.6e+19, "conduction_bottom_at": "Γ", "distance_to_the_next_conduction_band_eV": 0.03, "hole_mass_mₑ": 3.4, "hole_masses_by_direction_mₑ": {"along b": 2.1, "at 21° from [10−1]": 2.9, "at 10° from [101]": 14}, "hole_density_of_states_mass_mₑ": 3.7, "effective_density_of_valence_states_at_300_K_per_cm3": 1.8e+20, "valence_top_at": "zone-boundary point k = (0.5, 0, 0)", "distance_to_the_next_valence_band_eV": 0.03}, "structure": {"cell": {"a": 6.436, "b": 5.308, "c": 11.31, "beta": 96.08}, "sites": [["Ba", "2e", 0.0923, 0.25, 0.2061], ["Ba", "2e", 0.3428, 0.25, 0.5751], ["Y", "2e", 0.3471, 0.25, 0.9131], ["B", "2e", 0.6237, 0.25, 0.2746], ["B", "2e", 0.7895, 0.25, 0.9269], ["O", "2e", 0.4758, 0.25, 0.3535], ["O", "2e", 0.9924, 0.25, 0.9059], ["O", "4f", 0.2913, 0.5278, 0.7624], ["O", "4f", 0.3247, 0.5303, 0.0656], ["Cl", "2e", 0.8509, 0.25, 0.5862]], "relaxed_in": "r²SCAN", "starting_structure": "a calculated one from the Materials Project"}, "ground_state": {"method": "r²SCAN", "program": "dft", "energy_above_hull_meV_per_atom": 0, "magnetic_order": "none"}, "run_times": {"this_property": ["r²SCAN single point with band energies, 5 runs (24 atoms, 24 k-points): from 13 s (bands at 46 k-points) to 51 s (bands at 320 k-points) on 16 vCPUs (AMD EPYC), summing to 3.1 min.", "BoltzTraP2, band interpolation and Boltzmann transport (24 atoms, 5 bands, 511 irreducible k-points): 7 s on 4 vCPUs (AMD EPYC).", "Together these used 50 vCPU-minutes."]}}